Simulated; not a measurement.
{"formula": "NiFe3Sn2(PO4)6", "space_group": "R3", "property": "refractive index and optical absorption", "method": {"name": "r²SCAN+U by independent particles, moved to HSE06's gap, without excitons, local fields, phonons or spin–orbit coupling", "program": "dft", "known_error": "We have no test on magnets, and in our tests on 54 other crystals with direct gaps over 1.2 eV, it missed the refractive index measured below the gap by 3% on average."}, "notes": ["In a magnet one shift for all transitions is crude, and those within an ion's own shell, which colour many such crystals, are missing.", "HSE06 can hold up moments and open a false gap in a compound that is really a metal, as many with one d electron or a mixed valence are.", "The onsets share the error of HSE06's gap. In our tests on 44 magnetic insulators of 3d metals, HSE06 missed the measured gap, mostly an edge of absorption, by 0.7 eV on average, and was usually too wide.", "Coordinates of k are in the reciprocal axes of the conventional cell.", "The remaining notes are on the crystal's structure and ground state.", "In our tests on oxides, the gap in r²SCAN with a U missed measured ones by 0.5 eV on average, and was about as often too wide as too narrow.", "r²SCAN+U can choose the wrong magnetic order, or give one to a crystal that really has none."], "caution": "Some of these results are doubtful; see the notes after them.", "structure": {"cell": {"a": 8.666, "c": 20.202}, "sites": [["Ni", "3a", 0, 0, -0.0004], ["Fe", "3a", 0, 0, 0.2016], ["Fe", "3a", 0, 0, 0.5067], ["Fe", "3a", 0, 0, 0.7009], ["Sn", "3a", 0, 0, 0.3541], ["Sn", "3a", 0, 0, 0.8517], ["P", "9b", 0.0002, 0.3029, 0.605], ["P", "9b", 0.0346, 0.6643, 0.7687], ["O", "9b", 0.0189, 0.8111, 0.1636], ["O", "9b", 0.0075, 0.2204, 0.6688], ["O", "9b", 0.0005, 0.1688, 0.2793], ["O", "9b", 0.0087, 0.828, 0.7824], ["O", "9b", 0.1262, 0.669, 0.7059], ["O", "9b", 0.1413, 0.4594, 0.2115], ["O", "9b", 0.1662, 0.6706, 0.0948], ["O", "9b", 0.1628, 0.4921, 0.5904]], "relaxed_in": "r²SCAN+U (U = 2.4 eV on Ni and 2.5 eV on Fe)", "starting_structure": "a calculated one from the Materials Project"}, "values": {"refractive_index_at_long_wavelengths": 1.86, "electronic_permittivity": 3.46, "refractive_index_at_589_nm": 1.84, "refractive_index_at_589_nm_by_polarisation": {"across c": 1.84, "along c": 1.82}, "birefringence_at_long_wavelengths": 0.207, "birefringence_at_589_nm": 0.024, "abbe_number": null, "onset_of_direct_absorption_at_1_per_μm_eV": 1.12, "onset_above_band_gap_eV": 0.03, "onset_of_direct_absorption_at_10_per_μm_eV": 1.12, "direct_absorption_at_589_nm_per_μm": 0, "efficiency_of_an_ideal_solar_cell_0.5_μm_thick_by_direct_absorption_percent": 5.3}, "ground_state": {"method": "r²SCAN+U", "program": "dft", "energy_above_hull_meV_per_atom": 86, "magnetic_order": "ferrimagnetic"}, "notes_on_the_results": {"notes": ["Every transition is moved up by 0.51 eV, which makes the least direct gap 1.12 eV, as in HSE06. The band gap in HSE06 is 1.09 eV, and without phonons nothing is absorbed between the two.", "The transition across r²SCAN+U's least direct gap, at the zone-boundary point k = (0, 0, 1.5), is weak: its Kane energy 2|p|²/m is 0.03 eV, as a mean over polarisations (0.00 across c and 0.09 along c). No transition at that point up to 3.0 eV higher has a mean Kane energy of 1 eV. But absorption is strong just above that gap, so the transition across the least direct gap doesn't describe the edge.", "Some polarisation reaches 1 per μm at 1.12 eV, but from 1.24 to 2.97 eV none does, and only at 3.00 eV do they all. By axis, it is first reached at 2.98 eV across c and 1.12 eV along c. In between, the strongest absorption falls back to 0.00 per μm, at 2.68 eV.", "Up to 8 eV, the mean ε₂, smoothed by 0.1 eV, has 5 peaks, of which the lowest in energy and the most prominent are 1.5 at 4.0 eV, 1.5 at 4.5 eV, 1.1 at 5.7 eV and 1.4 at 6.8 eV.", "The mean index rises by 0.0546 from 656 to 486 nm, for an Abbe number of 15.3, which doesn't count, since the crystal absorbs at or near those wavelengths.", "Sunlight (AM1.5G) offers 44.3 mA/cm² above the band gap of 1.09 eV, of which a film 500 nm thick on a mirror, with no reflection at its front, absorbs 7.6. With only the radiative loss of a perfect absorber with that gap, a film's efficiency would be 5.3%.", "A weaker band lies below the main absorption, and the onset at 1 per μm may be either's."]}, "run_times": {"this_property": ["HSE06 single point with band energies (36 atoms, 16 k-points, bands at 2 k-points, spin-polarised): 1.7 min on 16 vCPUs (Intel Xeon).", "r²SCAN+U single point with independent-particle optics (36 atoms, 128 k-points, 254 bands, k·p interpolation between the k-points, spin-polarised): 5.2 min on 16 vCPUs (Intel Xeon).", "r²SCAN+U single point with independent-particle optics (36 atoms, 128 k-points, 1 k-point for the optics, 65 empty bands, spin-polarised): 5.3 min on 16 vCPUs (Intel Xeon).", "Together these used 3.2 vCPU-hours."]}}